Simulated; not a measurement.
{"formula": "Y6SiS4", "space_group": "Cmcm", "property": "Bader charges", "method": {"name": "r²SCAN, with Bader's analysis of the density", "program": "our DFT code", "known_error": "In our tests on over 100 crystals, our DFT code's and VASP's mean charges of an element differed by 0.01 e in the median, and by about 0.3 e at most, in perchlorates, where our DFT code's match a calculation with all the electrons."}, "notes": ["Sites are numbered by element in the order of the structure's list, and are given only where an element's atoms differ by 0.05 e or more.", "A Bader charge is not an oxidation state: in a salt it's usually smaller, and in an alloy it also counts how the atoms share the space.", "Our own script averages the atoms' charges, and gives any maximum of the density on a bond between two like atoms of a non-metal or metalloid to those atoms.", "Electrons between the atoms, as in an electride, count as an atom's unless the density has a maximum there."], "caution": "The crystal's structure or ground state is in some doubt; see the notes after the results.", "values": {"mean_charges_e": {"Y": 1.55, "Si": -2.45, "S": -1.71}, "charges_of_unlike_sites_e": {"Y1": 1.77, "Y2": 1.47, "Y3": 1.67, "Y4": 1.36}, "mean_basin_volumes_Å3": {"Y": 17.4, "Si": 37.4, "S": 26.9}}, "structure": {"cell": {"a": 3.95, "b": 12.775, "c": 19.765}, "sites": [["Y", "4a", 0, 0, 0], ["Y", "4c", 0, 0.1698, 0.25], ["Y", "8f", 0, 0.2712, 0.5902], ["Y", "8f", 0, 0.4488, 0.1654], ["Si", "4c", 0, 0.8323, 0.25], ["S", "8f", 0, 0.0886, 0.1241], ["S", "8f", 0, 0.3606, 0.0387]], "relaxed_in": "r²SCAN", "starting_structure": "a calculated one from the Alexandria database"}, "ground_state": {"method": "r²SCAN", "program": "our DFT code", "energy_above_hull_meV_per_atom": 27, "magnetic_order": "ferromagnetic", "kind_of_order_is_decided_in_this_method": false}, "notes_on_the_results": {"notes": ["The remaining notes are on the crystal's structure and ground state.", "DFT often gives a metal weak moments that the real one lacks, so this one's may not be real."]}, "run_times": {"this_property": ["Our DFT code, r²SCAN single point with Bader charges (22 atoms, 216 k-points, spin-polarised): 2.0 min on 16 vCPUs (AMD EPYC)."]}}